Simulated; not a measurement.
{"formula": "Ca2Au9Zn3", "space_group": "C222", "property": "electric field gradients and quadrupole couplings", "method": {"name": "r²SCAN", "program": "dft", "known_error": "These runs use's own PAW data, which differ from the ground state's."}, "notes": ["The gradients are for atoms at rest. Vzz is the tensor's principal value of largest size. A coupling is the size of eQVzz/h, for the isotope's tabulated quadrupole moment Q (Stone, IAEA, INDC(NDS)-0833, 2021). A site's number counts its element's sites in the structure's order.", "Spin–orbit coupling is left out, which can move the gradients at and beside Au. In our tests it moved some heavy elements' by next to nothing, and Bi's in Bi₂Se₃ by over half."], "caution": "Some of these results are doubtful; see the notes after them.", "structure": {"cell": {"a": 5.301, "b": 9.914, "c": 9.905}, "sites": [["Ca", "4k", 0.25, 0.25, 0.2434], ["Au", "2a", 0, 0, 0], ["Au", "4k", 0.25, 0.25, 0.5425], ["Au", "4k", 0.25, 0.25, 0.9412], ["Au", "8l", 0.2475, 0.4498, 0.7405], ["Zn", "2b", 0, 0.5, 0], ["Zn", "2c", 0.5, 0, 0.5], ["Zn", "2d", 0, 0, 0.5]], "relaxed_in": "r²SCAN", "starting_structure": "a calculated one from the Materials Project"}, "values": {"sites": {"Ca": {"Vzz_1e21_V_per_m2": 0.51, "asymmetry": 0.07, "isotope": "43Ca", "quadrupole_coupling_size_MHz": 0.505, "highest_NQR_line_MHz": 0.108}, "Au1": {"Vzz_1e21_V_per_m2": 3.39, "asymmetry": 0.5, "Vzz_axis": "along c", "isotope": "197Au", "quadrupole_coupling_size_MHz": 44.8, "highest_NQR_line_MHz": 23.3}, "Au2": {"Vzz_1e21_V_per_m2": 16.0, "asymmetry": 0.47, "Vzz_axis": "along c (towards a neighbouring Ca)", "isotope": "197Au", "quadrupole_coupling_size_MHz": 211, "highest_NQR_line_MHz": 109}, "Au3": {"Vzz_1e21_V_per_m2": -17.1, "asymmetry": 0.77, "Vzz_axis": "at 49° to its shortest bond (to Au)", "isotope": "197Au", "quadrupole_coupling_size_MHz": 226, "highest_NQR_line_MHz": 123}, "Au4": {"Vzz_1e21_V_per_m2": 15.7, "asymmetry": 0.32, "Vzz_axis": "along b (towards a neighbouring Ca)", "isotope": "197Au", "quadrupole_coupling_size_MHz": 208, "highest_NQR_line_MHz": 106}, "Zn1": {"Vzz_1e21_V_per_m2": -4.03, "asymmetry": 0.14, "isotope": "67Zn", "quadrupole_coupling_size_MHz": 11.9, "highest_NQR_line_MHz": 3.55}, "Zn2": {"Vzz_1e21_V_per_m2": 1.25, "asymmetry": 0.88, "isotope": "67Zn", "quadrupole_coupling_size_MHz": 3.68, "highest_NQR_line_MHz": 0.992}, "Zn3": {"Vzz_1e21_V_per_m2": 0.8, "asymmetry": 0.66, "isotope": "67Zn", "quadrupole_coupling_size_MHz": 2.35, "highest_NQR_line_MHz": 0.658}}}, "ground_state": {"method": "r²SCAN", "program": "dft", "energy_above_hull_meV_per_atom": 7, "magnetic_order": "none"}, "notes_on_the_results": {"notes": ["At Au1, a coarser mesh of k-points changes the gradient by 14%.", "By Löwdin's projections in the DFT code, Au2's d orbitals hold 9.76 electrons, and dxy + dx²−y² − (dxz + dyz)/2 − dz² is 0.00, with z along the axis of Vzz; Au3's d orbitals hold 9.76 electrons, and dxy + dx²−y² − (dxz + dyz)/2 − dz² is +0.01, with z along the axis of Vzz; Au4's d orbitals hold 9.76 electrons, and dxy + dx²−y² − (dxz + dyz)/2 − dz² is 0.00, with z along the axis of Vzz. These counts move charge from anions to cations, so they compare only between sites with like neighbours, and to about 0.03 electron. A positive imbalance makes Vzz more positive, but uneven p orbitals, which aren't counted, often outweigh it.", "The gradient at Au1, Au2, Au3 and Au4 is less sure than the known error says. Those of linear gold(I) were 11 to 38% too small, and those of square-planar gold(III) up to 1.9 mm/s off, most of all where the measured one is near zero.", "At Ca, Zn1, Zn2 and Zn3, a coarser mesh of k-points may change the gradient by up to a quarter, or by 0.04 × 10²¹ V/m² where it is small.", "Where the asymmetry is near 1, Vzz's sign and axis say little.", "The remaining notes are on the crystal's structure and ground state.", "The crystal lies 7 meV per atom above another structure of this formula, one from Alexandria in space group C2/c."]}, "run_times": {"this_property": ["r²SCAN single point with electric field gradients (14 atoms, 800 k-points): 5.7 min on 4 vCPUs (Intel Xeon).", "r²SCAN single point with electric field gradients on a coarser k-mesh as a check (14 atoms, 384 k-points): 4.2 min on 4 vCPUs (Intel Xeon).", "r²SCAN single point (14 atoms, 384 k-points): 34 s on 16 vCPUs (AMD EPYC).", "Together these used 48 vCPU-minutes."]}}